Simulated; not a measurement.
{"material": "TiGe₂ on BAs(110)", "family": "semiconductors under one contact", "design": {"semiconductor": "BAs", "face": "(110)", "contact": "TiGe2"}, "name": "TiGe₂ on BAs(110)", "semiconductor": "BAs", "semiconductor_face": "(110)", "contact": "TiGe2", "contact_structure": "C54", "contact_space_group": "Fddd", "spin": "none, so any magnetic order is left out", "terminating_element": null, "segregated_element": null, "method": "Periodic cells of alternating semiconductor and contact, each with two interfaces and its own orientation of the contact, which takes the strain. The learned potential PET-MAD chose each cell's endings and arrangement. Our DFT code then relaxed all but the semiconductor's middle in r²SCAN (PAW, 480 eV). A barrier joins r²SCAN's Fermi level to the bulk's HSE06 band edges through the electrostatic potential in that middle, with spin–orbit coupling in the valence edge. It and the interface energy are means of the cell's two interfaces. The interface energy is against the bulk semiconductor and the strained contact, whose strain energy is the learned potential's, at the chemical potentials given, which are in the middle of any range that is left free, and against the pure element for any added atoms. That with no reservoir has each cell at the potentials that favour it least, of those that the two crystals allow. A relaxation has settled once its forces are under 0.12 eV/Å and the next step promises under 0.03 eV, or once they are under 0.35 eV/Å and two steps have gained under 0.03 eV.", "check_against_measurements": {"summary": "The calculated electron barriers were compared with 84 published values, for cleanly laid metals and a few silicides on 16 semiconductors, and their difference between two semiconductors under one contact was 0.42 eV off (root mean square), or 0.38 eV without two partly finished cases. Diamond, SiC, GaN and ZnO were then set aside, as their barriers had been 0.6 to 1.2 eV off in separate checks of changing the contact, and on the other eleven it was 0.30 eV off, against 0.58 eV for predicting none, with barriers that were 0.16 eV too low on average, and nearly 0.4 eV on ZnS, ZnTe and CdTe. The difference between two contacts on one III–V crystal was worse than predicting none, and so was that between two nitrides or other such compounds on Si or Ge. On Ge, counting a later comparison, six of the seven contacts that were calculated under 0.35 eV measure 0.49 to 0.60. The ordered alloys, InAs, GaSb, AlSb, AlP, BP, BAs, BeTe, CdSe, the polar faces of CdS, compound contacts on any of these but Si and Ge, hole barriers, interface energies and the effect of changing the face are unchecked.", "properties": {"electron barrier": {"bar": "missed, with an error in a change of 0.42 eV, against a bar of 0.40 and 1.50 for predicting no change, once two partly finished cases are counted", "least_change_taken_as_resolved": "0.45 eV"}}, "failed": {"a barrier's change between two contacts on one III–V crystal": "an error in a change of 0.22 eV, against a bar of 0.40 and 0.17 for predicting no change", "a barrier's change between two nitrides or other such compounds on Si or Ge": "an error in a change of 0.36 eV, against a bar of 0.40 and 0.26 for predicting no change"}}, "notes": ["arsenic's chemical potential is against its layers as r²SCAN relaxed them, which lie much further apart than in grey arsenic", "every interface is clean and at 0 K; the search lets the outer 3 to 4 Å of each crystal mix, which for a reactive metal can take up most or all of the contact, as that may be only 11 Å thick", "the search is short and can miss the lowest arrangement, and the barriers have no image lowering or band bending", "the k-mesh is shifted to leave out the zone's centre, so states at a band's very edge aren't sampled; a negative barrier means that the Fermi level lies in the band, and its size is rough", "VASP supplied the band edges' small steps from the k-mesh to the true extrema, and the spin–orbit shift"], "caution": "Some of these results are doubtful; see the notes after them.", "electron_barrier_eV": 1.25, "hole_barrier_eV": 0.51, "hse06_band_gap_eV": 1.76, "interface_energy_J_per_m2": 0.94, "interface_energy_with_no_reservoir_J_per_m2": 1.44, "values_are": "means over the cells", "cells_without_a_result": 0, "barrier_standard_error_eV": 0.12, "barrier_standard_error_is": "from the difference between a cell's two interfaces", "chemical_potentials_against_the_elements_eV": {"B": -0.1, "As": -0.1, "Ti": -0.6, "Ge": -0.3}, "cells": [{"contact_face": "(111)", "contact_strains_percent": [4.4, -4.6], "area_angstrom2": 48.6, "formula": "As37B33Ge27Ti17", "electron_barrier_eV": 1.28, "hole_barrier_eV": 0.48, "interface_energy_J_per_m2": 0.91, "depth_of_the_deepest_atom_whose_bonding_differs_from_the_bulks_angstrom": 3.5, "k_mesh": [4, 4, 1], "largest_force_eV_per_angstrom": 0.074, "relaxation_settled": true, "thickest_mixed_layer_angstrom": 1.3, "contact_atoms": 44, "contact_atoms_over_3.6_angstrom_from_the_semiconductors": 27, "structure_from_the_learned_potential": {"lattice_angstrom": [[-3.384, 4.786, 0.0], [-6.769, -4.786, 0.0], [2.036, 2.226, 35.333]], "species": ["Ge", "Ge", "Ge", "Ge", "Ge", "Ge", "Ti", "Ti", "Ti", "Ti", "Ti", "Ge", "B", "As", "As", "As", "As", "B", "As", "B", "As", "B", "B", "As", "B", "As", "B", "As", "B", "As", "B", "As", "B", "As", "B", "As", "B", "As", "B", "As", "B", "As", "B", "As", "B", "As", "B", "As", "B", "As", "B", "As", "B", "As", "B", "As", "B", "As", "B", "As", "B", "As", "B", "As", "As", "B", "B", "As", "B", "As", "B", "As", "As", "As", "B", "B", "B", "B", "As", "As", "As", "Ge", "As", "Ge", "Ti", "Ti", "Ti", "Ge", "Ti", "Ge", "Ge", "Ge", "Ge", "Ge", "Ge", "Ge", "Ti", "Ti", "Ti", "Ti", "Ge", "Ge", "Ge", "Ge", "Ge", "Ge", "Ge", "Ge", "Ti", "Ti", "Ti", "Ti", "Ge", "Ge"], "cartesian_positions_angstrom": [[-3.879, 3.814, -12.742], [-5.82, -0.971, -12.733], [-5.711, -3.627, -12.195], [-4.111, 0.738, -11.934], [-2.931, -1.526, -11.458], [-8.254, -1.369, -11.318], [-1.536, 0.806, -11.15], [-6.627, 0.754, -10.835], [-3.898, 2.618, -10.33], [-5.86, -1.949, -10.255], [-3.655, -0.396, -9.211], [-3.42, 4.72, -8.951], [-6.513, -0.103, -8.614], [-1.999, 1.464, -8.627], [-8.162, 1.276, -8.562], [-5.12, 1.435, -8.434], [-6.713, -1.23, -6.867], [-8.488, -2.335, -6.811], [-3.388, -1.14, -6.747], [-5.004, -2.43, -6.744], [-3.427, 3.627, -6.693], [-5.111, 2.443, -6.653], [-3.391, 0.021, -5.06], [-8.446, 1.174, -5.069], [-3.388, 4.826, -5.049], [-5.084, 1.184, -5.047], [-6.758, -0.028, -5.103], [-1.698, 1.224, -5.098], [-8.461, -2.393, -3.384], [-3.384, -1.197, -3.384], [-5.077, -2.393, -3.384], [-3.384, 3.59, -3.384], [-5.077, 2.393, -3.384], [-6.769, -1.197, -3.384], [-6.769, 0.0, -1.692], [-1.692, 1.197, -1.692], [-3.384, 0.0, -1.692], [-8.461, 1.197, -1.692], [-10.154, 0.0, -1.692], [-5.077, 1.197, -1.692], [-5.077, 2.393, 0.0], [-6.769, -1.197, 0.0], [-8.461, -2.393, 0.0], [-3.384, -1.197, 0.0], [-5.077, -2.393, 0.0], [-3.384, 3.59, 0.0], [-10.154, 0.0, 1.692], [-5.077, 1.197, 1.692], [-6.769, 0.0, 1.692], [-1.692, 1.197, 1.692], [-3.384, 0.0, 1.692], [-8.461, 1.197, 1.692], [-5.077, -2.393, 3.384], [-3.384, 3.59, 3.384], [-5.077, 2.393, 3.384], [-6.769, -1.197, 3.384], [-8.461, -2.393, 3.384], [-3.384, -1.197, 3.384], [-3.386, -0.002, 5.08], [-8.463, 1.194, 5.067], [-10.155, -0.0, 5.07], [-5.079, 1.194, 5.073], [-6.772, -0.006, 5.085], [-1.694, 1.198, 5.086], [-3.392, 3.592, 6.755], [-5.077, -2.399, 6.751], [-5.079, 2.39, 6.759], [-3.39, -1.204, 6.768], [-8.471, -2.378, 6.789], [-6.768, -1.201, 6.792], [-6.767, -4.759, 8.411], [-8.457, 1.184, 8.422], [-1.72, 1.157, 8.45], [-5.075, 1.2, 8.456], [-6.757, 0.014, 8.477], [-3.411, -0.027, 8.476], [-5.076, -2.386, 10.054], [-5.081, 2.425, 10.083], [-3.552, 3.747, 10.124], [-3.391, -1.212, 10.192], [-6.576, -1.011, 10.269], [-1.646, 2.236, 10.712], [-5.337, -3.416, 11.795], [-4.601, 1.637, 11.994], [-4.85, -0.919, 12.42], [-3.045, 3.985, 12.568], [-2.123, 1.243, 13.326], [-2.336, -1.35, 13.38], [-7.001, 1.135, 13.568], [-7.322, -1.433, 13.644], [-6.44, -4.121, 14.65], [-4.583, 0.584, 14.678], [-4.814, -1.997, 15.063], [-3.136, 2.82, 15.068], [-2.141, -0.135, 15.921], [-7.222, -0.157, 16.0], [-5.853, 2.092, 16.354], [-7.571, -2.681, 16.405], [-3.095, 4.056, 17.322], [-4.772, -0.734, 17.318], [-3.394, 1.488, 17.645], [-5.11, -3.288, 17.666], [-2.4, -1.401, 18.591], [-7.472, -1.386, 18.618], [-0.9, 0.802, 18.992], [-5.942, 0.798, 18.996], [-3.176, 2.714, 20.063], [-4.954, -2.032, 20.046], [-3.553, 0.152, 20.273], [-8.647, 0.198, 20.218], [-7.533, -2.726, 21.269], [-5.886, 2.116, 21.205], [-1.195, -0.464, 21.573], [-6.384, -0.42, 21.67]]}, "structure_relaxed_in_r2scan": {"lattice_angstrom": [[-3.384, 4.786, 0.0], [-6.769, -4.786, 0.0], [2.269, 2.387, 35.234]], "species": ["Ge", "Ge", "Ge", "Ge", "Ge", "Ge", "Ti", "Ti", "Ti", "Ti", "Ti", "Ge", "B", "As", "As", "As", "As", "B", "As", "B", "As", "B", "B", "As", "B", "As", "B", "As", "B", "As", "B", "As", "B", "As", "B", "As", "B", "As", "B", "As", "B", "As", "B", "As", "B", "As", "B", "As", "B", "As", "B", "As", "B", "As", "B", "As", "B", "As", "B", "As", "B", "As", "B", "As", "As", "B", "B", "As", "B", "As", "B", "As", "As", "As", "B", "B", "B", "B", "As", "As", "As", "Ge", "As", "Ge", "Ti", "Ti", "Ti", "Ge", "Ti", "Ge", "Ge", "Ge", "Ge", "Ge", "Ge", "Ge", "Ti", "Ti", "Ti", "Ti", "Ge", "Ge", "Ge", "Ge", "Ge", "Ge", "Ge", "Ge", "Ti", "Ti", "Ti", "Ti", "Ge", "Ge"], "cartesian_positions_angstrom": [[-3.903, 3.732, -12.791], [-5.647, -1.012, -12.737], [-5.743, -3.706, -12.247], [-4.077, 1.007, -12.25], [-3.109, -1.534, -11.42], [-8.249, -1.462, -11.44], [-1.583, 0.663, -11.142], [-6.622, 0.674, -10.875], [-3.896, 2.604, -10.402], [-5.849, -2.005, -10.321], [-3.725, -0.378, -9.184], [-3.435, 4.656, -8.951], [-6.486, -0.141, -8.654], [-2.012, 1.469, -8.66], [-8.178, 1.23, -8.564], [-5.145, 1.519, -8.48], [-6.708, -1.243, -6.861], [-8.49, -2.347, -6.819], [-3.403, -1.158, -6.733], [-5.008, -2.456, -6.736], [-3.423, 3.618, -6.686], [-5.112, 2.449, -6.653], [-3.394, 0.022, -5.055], [-8.448, 1.164, -5.064], [-3.391, 4.817, -5.04], [-5.085, 1.186, -5.048], [-6.755, -0.035, -5.104], [-1.698, 1.221, -5.097], [-8.461, -2.393, -3.384], [-3.384, -1.197, -3.384], [-5.077, -2.393, -3.384], [-3.384, 3.59, -3.384], [-5.077, 2.393, -3.384], [-6.769, -1.197, -3.384], [-6.769, 0.0, -1.692], [-1.692, 1.197, -1.692], [-3.384, 0.0, -1.692], [-8.461, 1.197, -1.692], [-10.154, 0.0, -1.692], [-5.077, 1.197, -1.692], [-5.077, 2.393, 0.0], [-6.769, -1.197, 0.0], [-8.461, -2.393, 0.0], [-3.384, -1.197, 0.0], [-5.077, -2.393, 0.0], [-3.384, 3.59, 0.0], [-10.154, 0.0, 1.692], [-5.077, 1.197, 1.692], [-6.769, 0.0, 1.692], [-1.692, 1.197, 1.692], [-3.384, 0.0, 1.692], [-8.461, 1.197, 1.692], [-5.077, -2.393, 3.384], [-3.384, 3.59, 3.384], [-5.077, 2.393, 3.384], [-6.769, -1.197, 3.384], [-8.461, -2.393, 3.384], [-3.384, -1.197, 3.384], [-3.39, -0.0, 5.075], [-8.471, 1.2, 5.075], [-10.158, 0.003, 5.065], [-5.083, 1.195, 5.066], [-6.778, -0.0, 5.082], [-1.7, 1.196, 5.073], [-3.392, 3.591, 6.737], [-5.09, -2.383, 6.769], [-5.079, 2.393, 6.75], [-3.396, -1.208, 6.755], [-8.477, -2.38, 6.766], [-6.783, -1.19, 6.781], [-6.771, -4.754, 8.391], [-8.475, 1.21, 8.451], [-1.728, 1.146, 8.409], [-5.081, 1.194, 8.425], [-6.777, 0.037, 8.456], [-3.423, -0.038, 8.458], [-5.153, -2.359, 10.126], [-5.067, 2.395, 10.08], [-3.551, 3.723, 10.084], [-3.379, -1.242, 10.164], [-6.638, -0.967, 10.256], [-1.665, 2.203, 10.65], [-5.606, -3.408, 11.922], [-4.596, 1.477, 11.923], [-4.743, -1.035, 12.374], [-2.996, 3.822, 12.527], [-1.922, 1.073, 13.153], [-2.212, -1.539, 13.406], [-6.943, 0.971, 13.449], [-7.262, -1.577, 13.549], [-6.281, -4.415, 14.691], [-4.541, 0.34, 14.667], [-4.756, -2.197, 15.011], [-3.068, 2.554, 14.976], [-2.057, -0.281, 15.9], [-7.131, -0.281, 15.932], [-5.734, 1.96, 16.243], [-7.433, -2.814, 16.272], [-2.94, 3.915, 17.242], [-4.642, -0.862, 17.246], [-3.284, 1.357, 17.576], [-4.973, -3.425, 17.591], [-2.246, -1.513, 18.542], [-7.321, -1.525, 18.546], [-0.762, 0.688, 18.895], [-5.837, 0.687, 18.902], [-3.093, 2.643, 19.885], [-4.8, -2.127, 19.901], [-3.418, 0.085, 20.206], [-8.488, 0.083, 20.161], [-7.398, -2.758, 21.136], [-5.694, 2.05, 21.104], [-0.998, -0.502, 21.538], [-6.062, -0.5, 21.528]]}}, {"contact_face": "(111)", "contact_strains_percent": [4.4, -4.6], "area_angstrom2": 48.6, "formula": "As40B35Ge26Ti18", "electron_barrier_eV": 1.22, "hole_barrier_eV": 0.54, "interface_energy_J_per_m2": 0.98, "rough_electron_barriers_at_the_semiconductors_upper_and_lower_faces_from_the_field_in_its_middle_eV": [1.46, 0.98], "k_mesh": [4, 4, 1], "largest_force_eV_per_angstrom": 0.049, "relaxation_settled": true, "thickest_mixed_layer_angstrom": 1.1, "contact_atoms": 44, "contact_atoms_over_3.6_angstrom_from_the_semiconductors": 26, "structure_from_the_learned_potential": {"lattice_angstrom": [[3.384, 4.786, 0.0], [-6.769, 4.786, 0.0], [-0.79, -2.314, 36.301]], "species": ["Ge", "Ge", "Ge", "Ge", "Ge", "Ge", "Ti", "Ti", "Ti", "As", "Ti", "Ge", "Ti", "As", "As", "B", "As", "As", "B", "B", "B", "As", "As", "B", "As", "As", "As", "B", "B", "B", "As", "B", "As", "B", "As", "B", "As", "B", "As", "B", "As", "B", "As", "B", "As", "B", "As", "B", "As", "B", "As", "B", "As", "B", "As", "B", "As", "B", "As", "B", "As", "B", "As", "B", "As", "B", "As", "B", "As", "B", "As", "As", "B", "As", "B", "B", "As", "B", "As", "B", "As", "As", "B", "As", "As", "B", "Ti", "As", "Ge", "Ti", "Ti", "Ti", "Ti", "Ge", "Ge", "Ge", "Ge", "Ge", "Ge", "Ge", "Ge", "Ti", "Ti", "Ti", "Ti", "Ge", "Ge", "Ge", "Ge", "Ge", "Ge", "Ge", "Ge", "Ti", "Ti", "Ti", "Ti", "Ge", "Ge"], "cartesian_positions_angstrom": [[-0.877, 2.303, -14.483], [-2.571, 7.028, -14.469], [0.056, 6.41, -14.062], [-5.088, 6.347, -14.058], [-2.368, 4.424, -13.218], [2.696, 4.253, -13.19], [0.176, 3.937, -12.809], [-4.886, 3.849, -12.743], [-3.679, 6.578, -11.843], [-1.095, 6.107, -11.663], [-2.067, 2.222, -11.626], [0.524, 1.295, -11.631], [2.296, 4.352, -10.627], [-3.456, 4.142, -10.373], [-0.117, 3.565, -10.187], [1.527, 2.298, -10.076], [-2.361, 7.997, -9.915], [1.684, 5.972, -8.691], [-0.023, 4.797, -8.497], [-3.278, 9.48, -8.459], [-3.397, 4.889, -8.432], [-5.093, 6.03, -8.377], [-1.719, 6.041, -8.341], [-1.674, 2.37, -6.864], [-3.367, 3.59, -6.804], [-0.014, 3.602, -6.793], [-3.39, 8.375, -6.729], [1.681, 2.42, -6.719], [-1.686, 7.204, -6.687], [-3.369, 4.781, -5.085], [-1.684, 5.981, -5.046], [-0.002, 0.012, -5.064], [-5.076, 5.984, -5.062], [-0.008, 4.782, -5.083], [-1.695, 1.195, -5.116], [-1.692, 7.18, -3.384], [-3.384, 3.59, -3.384], [-5.077, 7.18, -3.384], [-3.384, 8.376, -3.384], [-1.692, 2.393, -3.384], [0.0, 3.59, -3.384], [-3.384, 4.786, -1.692], [-1.692, 5.983, -1.692], [-6.769, 4.786, -1.692], [-5.077, 5.983, -1.692], [0.0, 4.786, -1.692], [-1.692, 1.197, -1.692], [-1.692, 7.18, 0.0], [-3.384, 3.59, 0.0], [1.692, 2.393, 0.0], [-3.384, 8.376, 0.0], [-1.692, 2.393, 0.0], [0.0, 3.59, 0.0], [-3.384, 4.786, 1.692], [-1.692, 5.983, 1.692], [0.0, 0.0, 1.692], [-5.077, 5.983, 1.692], [0.0, 4.786, 1.692], [1.692, 5.983, 1.692], [-1.692, 7.18, 3.384], [-3.384, 3.59, 3.384], [-5.077, 7.18, 3.384], [-3.384, 8.376, 3.384], [-1.692, 2.393, 3.384], [0.0, 3.59, 3.384], [-3.378, 4.787, 5.108], [-1.688, 5.989, 5.059], [-0.009, -0.001, 5.073], [-5.076, 5.969, 5.082], [-0.002, 4.784, 5.056], [-1.702, 1.2, 5.092], [0.008, 3.565, 6.712], [-1.682, 7.189, 6.724], [-3.392, 8.362, 6.747], [1.681, 2.384, 6.761], [-1.697, 2.419, 6.794], [-3.392, 3.604, 6.846], [0.02, 4.78, 8.318], [-1.643, 6.009, 8.385], [3.336, 4.771, 8.44], [1.668, 5.978, 8.489], [-5.122, 5.998, 8.502], [-3.378, 4.866, 8.545], [-3.431, 8.281, 10.076], [0.063, 3.739, 10.104], [1.582, 2.372, 10.236], [-1.171, 7.301, 10.537], [-3.236, 4.686, 10.705], [1.452, 6.047, 11.146], [-5.828, 5.278, 11.693], [-0.901, 5.056, 11.953], [1.868, 3.408, 12.351], [-3.118, 3.21, 12.806], [-2.273, 7.378, 12.948], [-0.54, 2.596, 12.965], [-4.398, 5.685, 13.753], [0.604, 5.508, 13.97], [3.19, 4.84, 14.168], [-1.93, 4.829, 14.392], [0.699, 2.885, 15.306], [-1.01, 7.728, 15.249], [-1.825, 2.396, 15.657], [-3.52, 7.211, 15.639], [-5.84, 5.21, 16.558], [-0.754, 5.243, 16.625], [1.805, 4.679, 16.856], [-3.297, 4.698, 16.885], [-0.556, 2.766, 17.885], [-2.262, 7.551, 17.884], [-4.75, 6.819, 18.262], [0.337, 6.854, 18.268], [2.995, 4.871, 19.217], [-2.078, 4.886, 19.217], [0.479, 4.382, 19.573], [-4.603, 4.385, 19.56], [-3.572, 7.197, 20.58], [-1.867, 2.454, 20.56], [0.668, 1.87, 20.826], [-1.013, 6.658, 20.78]]}, "structure_relaxed_in_r2scan": {"lattice_angstrom": [[3.384, 4.786, 0.0], [-6.769, 4.786, 0.0], [-0.643, -2.367, 36.314]], "species": ["Ge", "Ge", "Ge", "Ge", "Ge", "Ge", "Ti", "Ti", "Ti", "As", "Ti", "Ge", "Ti", "As", "As", "B", "As", "As", "B", "B", "B", "As", "As", "B", "As", "As", "As", "B", "B", "B", "As", "B", "As", "B", "As", "B", "As", "B", "As", "B", "As", "B", "As", "B", "As", "B", "As", "B", "As", "B", "As", "B", "As", "B", "As", "B", "As", "B", "As", "B", "As", "B", "As", "B", "As", "B", "As", "B", "As", "B", "As", "As", "B", "As", "B", "B", "As", "B", "As", "B", "As", "As", "B", "As", "As", "B", "Ti", "As", "Ge", "Ti", "Ti", "Ti", "Ti", "Ge", "Ge", "Ge", "Ge", "Ge", "Ge", "Ge", "Ge", "Ti", "Ti", "Ti", "Ti", "Ge", "Ge", "Ge", "Ge", "Ge", "Ge", "Ge", "Ge", "Ti", "Ti", "Ti", "Ti", "Ge", "Ge"], "cartesian_positions_angstrom": [[-0.845, 2.266, -14.53], [-2.545, 7.048, -14.523], [0.068, 6.389, -14.131], [-5.017, 6.335, -14.148], [-2.389, 4.415, -13.257], [2.668, 4.252, -13.213], [0.142, 3.928, -12.848], [-4.924, 3.871, -12.763], [-3.699, 6.563, -11.841], [-1.114, 6.1, -11.695], [-2.076, 2.226, -11.635], [0.525, 1.282, -11.674], [2.233, 4.338, -10.612], [-3.442, 4.148, -10.378], [-0.134, 3.573, -10.214], [1.511, 2.283, -10.081], [-2.389, 8.029, -9.924], [1.684, 5.95, -8.642], [-0.037, 4.79, -8.504], [-3.278, 9.484, -8.449], [-3.386, 4.882, -8.427], [-5.079, 6.023, -8.37], [-1.712, 6.05, -8.357], [-1.679, 2.36, -6.833], [-3.361, 3.588, -6.795], [-0.022, 3.596, -6.79], [-3.38, 8.372, -6.724], [1.682, 2.422, -6.718], [-1.681, 7.201, -6.688], [-3.37, 4.783, -5.083], [-1.682, 5.98, -5.045], [-0.001, 0.01, -5.064], [-5.076, 5.987, -5.062], [-0.01, 4.779, -5.082], [-1.696, 1.189, -5.102], [-1.692, 7.18, -3.384], [-3.384, 3.59, -3.384], [-5.077, 7.18, -3.384], [-3.384, 8.376, -3.384], [-1.692, 2.393, -3.384], [0.0, 3.59, -3.384], [-3.384, 4.786, -1.692], [-1.692, 5.983, -1.692], [-6.769, 4.786, -1.692], [-5.077, 5.983, -1.692], [0.0, 4.786, -1.692], [-1.692, 1.197, -1.692], [-1.692, 7.18, 0.0], [-3.384, 3.59, 0.0], [1.692, 2.393, 0.0], [-3.384, 8.376, 0.0], [-1.692, 2.393, 0.0], [0.0, 3.59, 0.0], [-3.384, 4.786, 1.692], [-1.692, 5.983, 1.692], [0.0, 0.0, 1.692], [-5.077, 5.983, 1.692], [0.0, 4.786, 1.692], [1.692, 5.983, 1.692], [-1.692, 7.18, 3.384], [-3.384, 3.59, 3.384], [-5.077, 7.18, 3.384], [-3.384, 8.376, 3.384], [-1.692, 2.393, 3.384], [0.0, 3.59, 3.384], [-3.381, 4.792, 5.099], [-1.688, 5.995, 5.069], [-0.011, 0.002, 5.069], [-5.076, 5.974, 5.077], [-0.006, 4.79, 5.052], [-1.704, 1.203, 5.087], [0.002, 3.577, 6.708], [-1.682, 7.196, 6.742], [-3.393, 8.366, 6.739], [1.677, 2.388, 6.755], [-1.705, 2.43, 6.779], [-3.39, 3.617, 6.832], [0.011, 4.788, 8.32], [-1.633, 6.02, 8.432], [3.318, 4.8, 8.401], [1.66, 5.987, 8.457], [-5.123, 5.994, 8.481], [-3.37, 4.877, 8.544], [-3.517, 8.324, 10.035], [-0.015, 3.69, 10.084], [1.546, 2.346, 10.231], [-1.363, 7.394, 10.634], [-3.277, 4.643, 10.725], [1.37, 6.035, 11.138], [-5.87, 5.288, 11.711], [-0.963, 5.041, 11.931], [1.863, 3.357, 12.354], [-3.137, 3.183, 12.833], [-2.324, 7.39, 13.025], [-0.564, 2.593, 12.953], [-4.521, 5.63, 13.847], [0.539, 5.474, 13.98], [3.126, 4.832, 14.19], [-1.998, 4.867, 14.363], [0.693, 2.929, 15.265], [-1.01, 7.726, 15.269], [-1.817, 2.393, 15.62], [-3.512, 7.19, 15.642], [-5.814, 5.196, 16.552], [-0.734, 5.206, 16.597], [1.829, 4.643, 16.875], [-3.272, 4.65, 16.919], [-0.507, 2.72, 17.86], [-2.219, 7.519, 17.884], [-4.692, 6.824, 18.225], [0.382, 6.833, 18.225], [3.073, 4.872, 19.19], [-1.999, 4.849, 19.2], [0.569, 4.346, 19.543], [-4.527, 4.373, 19.539], [-3.465, 7.162, 20.557], [-1.762, 2.382, 20.533], [0.786, 1.811, 20.786], [-0.891, 6.599, 20.73]]}}], "notes_on_the_results": {"notes": ["in cells 1 and 2 the two interfaces together are rich in the semiconductor's anions, as the search could choose among a face's endings and add atoms; a real contact with fewer to draw on could have another barrier", "the search could add or remove atoms at the chemical potentials given, as if from a reservoir, and the interface energy includes what that gained; had the two crystals been their only source, with pure elements left over, the same cells would give 1.44 J/m², or less if those elements reacted in turn"]}, "run_times": ["structure search with the learned potential PET-MAD, 2 runs (114 to 119 atoms): 627 to 787 s each on 16 vCPUs (AMD EPYC).", "r²SCAN relaxation in our DFT code, 2 runs (114 to 119 atoms): 129 to 213 s each on 16 vCPUs (AMD EPYC, Intel Xeon).", "r²SCAN single point in our DFT code (114 atoms): 292 s on 16 vCPUs (AMD EPYC).", "r²SCAN single point in our DFT code (119 atoms): 128 s on 16 vCPUs (AMD EPYC)."]}